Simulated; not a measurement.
{"formula": "Zr6ZnBi", "space_group": "Pm-3", "property": "electric field gradients and quadrupole couplings", "method": {"name": "r²SCAN", "program": "dft", "known_error": "In our tests on 74 crystals, none a known magnet or with a U, 83 quadrupole couplings lay typically 10% from the measured ones, but small ones can be far off, and in four salts with nearly degenerate d orbitals Fe's Mössbauer splittings were mostly 1.6 to 3 times too large."}, "notes": ["The gradients are for atoms at rest. Vzz is the tensor's principal value of largest size. A coupling is the size of eQVzz/h, for the isotope's tabulated quadrupole moment Q (Stone, IAEA, INDC(NDS)-0833, 2021).", "Spin–orbit coupling is left out, which can move the gradients at and beside Bi. In our tests it moved some heavy elements' by next to nothing, and Bi's in Bi₂Se₃ by over half.", "The gradients are those of the magnetic state, whose order, uneven filling of the orbitals or slight distortion can give a site a gradient or an asymmetry that the structure's symmetry forbids. Where it makes a site's atoms differ, the largest is given. An NQR line leaves out the hyperfine field of that order, which would split it."], "caution": "The crystal's structure or ground state is in some doubt; see the notes after the results.", "structure": {"cell": {"a": 5.603}, "sites": [["Zr", "6f", 0.2426, 0, 0.5], ["Zn", "1a", 0, 0, 0], ["Bi", "1b", 0.5, 0.5, 0.5]], "relaxed_in": "r²SCAN", "starting_structure": "a calculated one from the Alexandria database"}, "values": {"sites": {"Zr": {"Vzz_1e21_V_per_m2": 9.04, "asymmetry": 0.62, "Vzz_axis": "along ⟨100⟩ (towards a neighbouring Zr)", "isotope": "91Zr", "quadrupole_coupling_size_MHz": 38.5, "highest_NQR_line_MHz": 10.8}, "Zn": {"Vzz_1e21_V_per_m2": 0.0}, "Bi": {"Vzz_1e21_V_per_m2": 0.0}}}, "ground_state": {"method": "r²SCAN", "program": "dft", "energy_above_hull_meV_per_atom": 92, "magnetic_order": "ferromagnetic", "kind_of_order_is_decided_in_this_method": false}, "notes_on_the_results": {"notes": ["The remaining notes are on the crystal's structure and ground state.", "The magnetic order is undecided, since a rougher run with opposed spins, which are slight within the atomic spheres, ended near or below parallel spins and wasn't followed up. DFT often gives a metal weak moments that the real one lacks, so this one's may not be real."]}, "run_times": {"this_property": ["r²SCAN single point with electric field gradients, 2 runs (8 atoms, spin-polarised): 20 s (1,024 k-points) and 43 s (2,662 k-points) on 16 vCPUs (AMD EPYC)."]}}